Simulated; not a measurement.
{"formula": "C14H15N3S", "space_group": "P-1", "property": "Bader charges", "method": {"name": "r²SCAN+rVV10, with Bader's analysis of the density", "program": "our DFT code", "known_error": "In our tests on over 100 crystals, our DFT code's and VASP's mean charges of an element differed by 0.01 e in the median, and by about 0.3 e at most, in perchlorates, where our DFT code's match a calculation with all the electrons."}, "notes": ["Sites are numbered by element in the order of the structure's list, and are given only where an element's atoms differ by 0.05 e or more.", "A Bader charge is not an oxidation state: in a salt it's usually smaller, and in an alloy it also counts how the atoms share the space.", "Our own script averages the atoms' charges, and gives any maximum of the density on a bond between two like atoms of a non-metal or metalloid to those atoms.", "The remaining notes are on the crystal's structure and ground state.", "In a crystal of molecules, the gap in r²SCAN+rVV10 was typically 35 to 45% narrower than by G₀W₀ in our tests."], "values": {"mean_charges_e": {"C": 0.11, "H": 0.11, "N": -1.02, "S": -0.07}, "charges_of_unlike_sites_e": {"C1": 0.79, "C2": -0.04, "C3": -0.03, "C4": 0.38, "C5": 0.0, "C6": -0.05, "C7": 0.0, "C8": -0.01, "C9": -0.07, "C10": -0.02, "C11": -0.04, "C12": -0.03, "C13": 0.68, "C14": -0.04, "H1": 0.07, "H2": 0.04, "H3": 0.47, "H4": 0.47, "H5": 0.06, "H6": 0.06, "H7": 0.04, "H8": 0.07, "H9": 0.04, "H10": 0.04, "H11": 0.04, "H12": 0.04, "H13": 0.05, "H14": 0.06, "H15": 0.06, "N1": -1.33, "N2": -0.89, "N3": -0.84}, "mean_basin_volumes_Å3": {"C": 10.1, "H": 6.2, "N": 13.6, "S": 31.8}}, "structure": {"cell": {"a": 8.583, "b": 8.918, "c": 9.324, "alpha": 103.37, "beta": 95.38, "gamma": 112.37}, "sites": [["C", "2i", 0.0148, 0.1664, 0.3117], ["C", "2i", 0.0289, 0.4631, 0.7844], ["C", "2i", 0.0545, 0.3194, 0.78], ["C", "2i", 0.1156, 0.7714, 0.9016], ["C", "2i", 0.1345, 0.6186, 0.8939], ["C", "2i", 0.1848, 0.3239, 0.8871], ["C", "2i", 0.2259, 0.921, 0.0059], ["C", "2i", 0.2706, 0.6246, 0.9991], ["C", "2i", 0.2898, 0.4729, 0.9946], ["C", "2i", 0.3639, 0.9267, 0.104], ["C", "2i", 0.3858, 0.7815, 0.1007], ["C", "2i", 0.383, 0.6192, 0.6445], ["C", "2i", 0.4615, 0.3029, 0.4165], ["C", "2i", 0.4871, 0.2651, 0.5623], ["H", "2i", 0.0249, 0.7977, 0.307], ["H", "2i", 0.0708, 0.5411, 0.299], ["H", "2i", 0.1459, 0.298, 0.1825], ["H", "2i", 0.1665, 0.1294, 0.4698], ["H", "2i", 0.203, 0.2089, 0.8811], ["H", "2i", 0.2062, 0.0351, 0.0113], ["H", "2i", 0.291, 0.5005, 0.5637], ["H", "2i", 0.3166, 0.7034, 0.6621], ["H", "2i", 0.3918, 0.4776, 0.0763], ["H", "2i", 0.3826, 0.6543, 0.3737], ["H", "2i", 0.3956, 0.2828, 0.631], ["H", "2i", 0.4156, 0.5963, 0.7507], ["H", "2i", 0.4707, 0.1335, 0.5427], ["H", "2i", 0.4545, 1.0466, 0.1809], ["H", "2i", 0.4947, 0.7872, 0.1741], ["N", "2i", 0.0245, 0.2342, 0.1964], ["N", "2i", 0.1687, 0.188, 0.3872], ["N", "2i", 0.3147, 0.2678, 0.3368], ["S", "2i", 0.1684, 0.9344, 0.6331]], "relaxed_in": "r²SCAN+rVV10", "starting_structure": "a measured one from the Crystallography Open Database"}, "ground_state": {"method": "r²SCAN+rVV10", "program": "our DFT code", "energy_above_hull_meV_per_atom": 185, "magnetic_order": "none"}, "notes_on_the_results": {"notes": ["The basins leave out 2% of the cell, where the density is under 0.001 electrons per bohr³.", "The remaining notes are on the crystal's structure and ground state.", "Its volume ends 7% smaller than in the measured structure from which it began. The calculation leaves out thermal and zero-point expansion."]}, "run_times": {"this_property": ["Our DFT code, r²SCAN+rVV10 single point with Bader charges (66 atoms, 64 k-points): 43 s on 16 vCPUs (Intel Xeon)."]}}